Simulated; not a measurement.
{"formula": "Rb2Si4O9", "space_group": "P6_3/m", "property": "refractive index and optical absorption", "method": {"name": "r²SCAN by independent particles, moved to HSE06's gap, without excitons, local fields, phonons or spin–orbit coupling", "program": "dft", "known_error": "In our tests on 54 crystals with direct gaps over 1.2 eV, it missed the refractive index measured below the gap by 3% on average, while Abbe numbers were about a quarter too high, and absorption near the edge was often only half the measured."}, "notes": ["The onsets share the error of HSE06's gap. In our tests on 19 crystals other than halides to which it gave over 6 eV, HSE06 missed the measured gap, mostly an edge of absorption, by 0.65 eV on average, and was usually too narrow.", "The remaining notes are on the crystal's structure and ground state.", "The gap in r²SCAN is typically 20 to 30% too narrow, by our tests."], "caution": "The crystal's structure or ground state is in some doubt; see the notes after the results.", "values": {"refractive_index_at_long_wavelengths": 1.62, "electronic_permittivity": 2.63, "refractive_index_at_589_nm": 1.63, "refractive_index_at_589_nm_by_polarisation": {"across c": 1.63, "along c": 1.65}, "birefringence_at_long_wavelengths": 0.02, "birefringence_at_589_nm": 0.021, "abbe_number": 86, "onset_of_direct_absorption_at_1_per_μm_eV": 7.94, "onset_above_band_gap_eV": 1.28, "onset_of_direct_absorption_at_10_per_μm_eV": 8.96, "direct_absorption_at_589_nm_per_μm": 0, "efficiency_of_an_ideal_solar_cell_0.5_μm_thick_by_direct_absorption_percent": 0.0}, "structure": {"cell": {"a": 6.741, "c": 9.555}, "sites": [["Rb", "4f", "1/3", "2/3", 0.0591], ["Si", "2b", 0, 0, 0], ["Si", "6h", 0.3671, 0.1406, 0.25], ["O", "6h", 0.5009, 0.4232, 0.25], ["O", "12i", 0.0376, 0.8038, 0.6065]], "relaxed_in": "r²SCAN", "starting_structure": "a calculated one from the Materials Cloud three-dimensional crystals database, as copied in the data set Massive Atomic Diversity"}, "ground_state": {"method": "r²SCAN", "program": "dft", "energy_above_hull_meV_per_atom": 6, "magnetic_order": "none"}, "notes_on_the_results": {"notes": ["Every transition is moved up by 1.09 eV, which makes the least direct gap 7.03 eV, as in HSE06. The band gap in HSE06 is 6.66 eV, and without phonons nothing is absorbed between the two.", "The transition across r²SCAN's least direct gap, at Γ, is forbidden or nearly so: its Kane energy 2|p|²/m is under 0.01 eV. The first transition at that point whose mean Kane energy is 1 eV or more lies 0.92 eV higher.", "Direct absorption that is under 1 per μm, but can still matter in a thick piece, begins at the least direct gap of 7.03 eV.", "Some polarisation reaches 1 per μm at 7.65 eV, and at 7.95 eV all of them do, a spread of 0.29 eV. By axis, it is first reached at 7.95 eV across c and 7.65 eV along c.", "Up to 14 eV, the mean ε₂, smoothed, has a peak of 3.3 at 11.3 eV.", "The remaining notes are on the crystal's structure and ground state.", "The crystal lies 6 meV per atom above another structure of this formula, one built by analogy with a form of K₂Si₄O₉, in space group P-1."]}, "run_times": {"this_property": ["HSE06 single point with band energies (30 atoms, 18 k-points, bands at 2 k-points): 17 s on 16 vCPUs (AMD EPYC).", "r²SCAN single point with independent-particle optics, 2 runs (30 atoms, 75 k-points): 18 s (1 k-point for the optics, 59 empty bands) and 8.4 min (90 empty bands) on 4 vCPUs (AMD EPYC).", "Together these used 39 vCPU-minutes."]}}